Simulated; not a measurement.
{"material": "amorphous Ga₀.₇Al₀.₃O₀.₉₁N₀.₃₉ on InAlAs₂", "family": "amorphous insulators on silicon, germanium and other cubic channels", "design": {"channel": "InAlAs2", "host": "Ga", "guest": "Al", "share": 0.3, "nitrogen": 0.3}, "what": "one cell of amorphous Ga₀.₇Al₀.₃O₀.₉₁N₀.₃₉", "formula": "Al17Ga39N22O51", "method": "Quenched from the melt with the learned potential PET-MAD, which also gave the vibrations, and relaxed with its cell in r²SCAN (our DFT code). The gap with vibrations is from one snapshot, so its difference from the gap at rest is noisy. A gap is at Γ. It passes over one filled level for every 20 anions, and up to as many empty ones that are spread over fewer than ten atoms. The optical permittivity is from r²SCAN in VASP.", "check_against_measurements": {"summary": "This method failed its check, against internal photoemission from one group on 12 channels and photoemission from seven groups on silicon. Between channels, a change in the insulator's conduction edge over the channel's valence edge was 0.68 eV off (root mean square), where 0.5 was allowed and predicting no change gives 0.70. A change of insulator was 0.69 eV off for electrons, against 0.64, and 0.87 for holes, against 0.92. Without silica, both were about twice as far off as predicting no change. Against internal photoemission, the conduction edges of insulators other than silica lay 0.5 eV too low on silicon, on average, and 0.5 eV too high on germanium. Barriers for holes were 0.7 eV too high on average, and Al₂O₃'s and HfO₂'s on silicon 0.9 to 2.3 eV too high. Nine of the alloy channels weren't compared, SiGe among them. The channel's gap, which the barrier for electrons subtracts, is unchecked, as are the density, the permittivity and the bonds.", "properties": {}}, "caveats": ["By our own rule, a cell is partly crystallised if its cations' strongest Bragg peak is over half a perfect crystal's. Glassy ones have 0.15 to 0.4 of it, and some lie between.", "The hybrid's gaps of these glasses can miss those of real films by about 2 eV either way. Silica's is 9.9 eV against a measured 8.9 (Afanas'ev and Stesmans, 2000)."], "quench_ps": 14.4, "partly_crystallised": false, "density_g_cm3": 4.472, "optical_permittivity_zz": 3.749, "gap_ev": {"r2scan": 2.317, "hse06": 3.246, "dielectric_dependent_pbe0": 4.125, "dielectric_dependent_pbe0_with_vibrations": 3.99}, "cations": {"Al": {"anions_around": 4.176, "median_bond_angstrom": 1.785}, "Ga": {"anions_around": 4.179, "median_bond_angstrom": 1.907}}, "largest_force_left_ev_angstrom": 0.023, "structure_from_learned_potential": {"lattice_angstrom": [[11.7, 0.0, 0.0], [0.0, 11.7, 0.0], [0.0, 0.0, 11.7]], "sites_fractional": [["N", 0.3948, 0.8283, 0.9607], ["Ga", 0.5216, 0.6211, 0.5247], ["Ga", 0.8538, 0.129, 0.0713], ["O", 0.0869, 0.4975, 0.3959], ["O", 0.3624, 0.3504, 0.0657], ["Al", 0.7183, 0.0423, 0.3979], ["Ga", 0.2079, 0.1643, 0.8676], ["Al", 0.931, 0.0819, 0.8516], ["N", 0.0034, 0.0789, 0.508], ["O", 0.2447, 0.4964, 0.6192], ["O", 0.8678, 0.5198, 0.5994], ["Al", 0.9769, 0.8758, 0.0331], ["O", 0.9184, 0.0024, 0.9806], ["O", 0.7658, 0.1838, 0.4175], ["O", 0.4927, 0.2453, 0.913], ["N", 0.5913, 0.0415, 0.2999], ["N", 0.9621, 0.1604, 0.1888], ["Ga", 0.3793, 0.411, 0.6338], ["Ga", 0.9636, 0.7038, 0.4818], ["N", 0.2624, 0.7813, 0.7305], ["Al", 0.9764, 0.5036, 0.0641], ["N", 0.2601, 0.3001, 0.4671], ["N", 0.8836, 0.7961, 0.1351], ["O", 0.0613, 0.5901, 0.1587], ["O", 0.7468, 0.4207, 0.3448], ["Ga", 0.1092, 0.0878, 0.1565], ["Ga", 0.7331, 0.753, 0.1037], ["O", 0.0115, 0.7919, 0.9158], ["O", 0.2396, 0.9002, 0.4367], ["Ga", 0.2362, 0.656, 0.6129], ["O", 0.5173, 0.679, 0.7951], ["O", 0.7015, 0.7977, 0.3645], ["O", 0.437, 0.1136, 0.477], ["Ga", 0.1943, 0.3305, 0.0461], ["O", 0.0351, 0.6454, 0.7598], ["N", 0.2117, 0.1542, 0.0442], ["Ga", 0.1523, 0.0358, 0.4519], ["N", 0.1141, 0.7079, 0.532], ["O", 0.4082, 0.9273, 0.6079], ["Al", 0.5404, 0.5365, 0.8352], ["Ga", 0.7177, 0.8151, 0.5259], ["O", 0.8837, 0.5667, 0.9619], ["Ga", 0.7566, 0.5987, 0.6698], ["Ga", 0.6539, 0.251, 0.9645], ["O", 0.6861, 0.5254, 0.8015], ["O", 0.9663, 0.3096, 0.3649], ["N", 0.0164, 0.7957, 0.34], ["Ga", 0.451, 0.4864, 0.1227], ["Ga", 0.9543, 0.9511, 0.6148], ["Ga", 0.9379, 0.9024, 0.2565], ["O", 0.9114, 0.4076, 0.8105], ["Al", 0.2621, 0.9554, 0.685], ["Ga", 0.9557, 0.6818, 0.239], ["Al", 0.9883, 0.3012, 0.8872], ["O", 0.7245, 0.3916, 0.0214], ["Al", 0.494, 0.159, 0.3445], ["O", 0.3819, 0.2536, 0.6697], ["O", 0.4686, 0.4699, 0.523], ["Ga", 0.387, 0.761, 0.8207], ["O", 0.5535, 0.291, 0.3835], ["O", 0.4457, 0.6502, 0.1366], ["N", 0.674, 0.97, 0.5354], ["N", 0.6079, 0.8603, 0.1416], ["Ga", 0.509, 0.7676, 0.0512], ["O", 0.4529, 0.0587, 0.0637], ["Ga", 0.1033, 0.783, 0.7722], ["O", 0.2504, 0.6682, 0.2991], ["Al", 0.4004, 0.3705, 0.9093], ["Al", 0.6578, 0.7556, 0.8234], ["N", 0.5984, 0.1258, 0.6984], ["Ga", 0.723, 0.4477, 0.1735], ["Al", 0.9149, 0.3946, 0.6599], ["O", 0.6266, 0.8946, 0.7912], ["O", 0.3803, 0.1976, 0.2542], ["Ga", 0.1835, 0.5185, 0.2666], ["O", 0.7024, 0.3084, 0.8259], ["N", 0.1666, 0.3596, 0.211], ["O", 0.8799, 0.2053, 0.9313], ["O", 0.0987, 0.9254, 0.6965], ["N", 0.6953, 0.1328, 0.0604], ["O", 0.8587, 0.2508, 0.6539], ["N", 0.0442, 0.3731, 0.0128], ["O", 0.0479, 0.3442, 0.6095], ["O", 0.5683, 0.4165, 0.1976], ["O", 0.8951, 0.4397, 0.1828], ["Ga", 0.9216, 0.1551, 0.3691], ["Ga", 0.7085, 0.6334, 0.3402], ["N", 0.8721, 0.6161, 0.3715], ["Ga", 0.0066, 0.3164, 0.1954], ["Ga", 0.2406, 0.2614, 0.3162], ["Ga", 0.5303, 0.0304, 0.5792], ["O", 0.0627, 0.9373, 0.1452], ["O", 0.8779, 0.8196, 0.5568], ["O", 0.4388, 0.4449, 0.7744], ["Ga", 0.1531, 0.4113, 0.5124], ["Ga", 0.4621, 0.1628, 0.7782], ["O", 0.848, 0.0055, 0.3279], ["O", 0.4847, 0.4917, 0.9667], ["O", 0.1683, 0.1108, 0.3102], ["O", 0.2596, 0.317, 0.881], ["O", 0.7229, 0.611, 0.1803], ["Ga", 0.4998, 0.4404, 0.3549], ["O", 0.3764, 0.7001, 0.5338], ["Ga", 0.4119, 0.6603, 0.2933], ["Ga", 0.9099, 0.4588, 0.3641], ["Al", 0.3729, 0.8446, 0.4853], ["Ga", 0.3657, 0.1865, 0.0983], ["O", 0.6474, 0.7185, 0.9715], ["N", 0.3274, 0.0561, 0.8135], ["Ga", 0.7104, 0.9984, 0.7137], ["N", 0.0583, 0.1752, 0.8023], ["Al", 0.3245, 0.1882, 0.5486], ["O", 0.441, 0.8197, 0.3523], ["Al", 0.6929, 0.3147, 0.4391], ["Al", 0.7055, 0.2538, 0.6857], ["Ga", 0.577, 0.8752, 0.2995], ["Al", 0.7803, 0.4395, 0.8867], ["N", 0.65, 0.6873, 0.5945], ["N", 0.5506, 0.5996, 0.3657], ["O", 0.6751, 0.3503, 0.5799], ["O", 0.3641, 0.4871, 0.2695], ["O", 0.2329, 0.0759, 0.5881], ["Al", 0.928, 0.6711, 0.8592], ["N", 0.8654, 0.015, 0.7305], ["Ga", 0.6038, 0.0274, 0.1299], ["O", 0.8008, 0.7117, 0.7857], ["Ga", 0.1626, 0.765, 0.3902], ["Ga", 0.0099, 0.1865, 0.6389], ["Ga", 0.3843, 0.9804, 0.9448]]}, "structure_after_r2scan": {"lattice_angstrom": [[11.555, -0.017, -0.027], [-0.017, 11.765, -0.01], [-0.027, -0.01, 11.751]], "sites_fractional": [["N", 0.3927, 0.8293, 0.9593], ["Ga", 0.5215, 0.6196, 0.5239], ["Ga", 0.8553, 0.129, 0.0705], ["O", 0.0875, 0.4964, 0.3962], ["O", 0.3635, 0.3498, 0.0655], ["Al", 0.7194, 0.042, 0.3987], ["Ga", 0.2082, 0.1645, 0.8683], ["Al", 0.9311, 0.0815, 0.8515], ["N", 0.0033, 0.0793, 0.5081], ["O", 0.2449, 0.4965, 0.6199], ["O", 0.8658, 0.5179, 0.5995], ["Al", 0.9787, 0.876, 0.033], ["O", 0.9199, 0.0022, 0.9802], ["O", 0.7667, 0.1826, 0.4198], ["O", 0.492, 0.244, 0.9128], ["N", 0.591, 0.0411, 0.3], ["N", 0.9628, 0.1606, 0.1888], ["Ga", 0.3808, 0.4104, 0.634], ["Ga", 0.9626, 0.707, 0.4796], ["N", 0.2624, 0.7823, 0.7285], ["Al", 0.977, 0.5026, 0.0648], ["N", 0.2603, 0.3008, 0.4664], ["N", 0.8845, 0.7968, 0.1348], ["O", 0.0625, 0.5885, 0.1601], ["O", 0.7478, 0.4188, 0.3465], ["Ga", 0.1108, 0.0885, 0.1576], ["Ga", 0.7321, 0.7532, 0.1044], ["O", 0.0144, 0.7923, 0.9162], ["O", 0.24, 0.9003, 0.4373], ["Ga", 0.2359, 0.6555, 0.613], ["O", 0.5171, 0.6787, 0.7954], ["O", 0.7022, 0.7978, 0.3642], ["O", 0.4368, 0.1156, 0.476], ["Ga", 0.1934, 0.3292, 0.0474], ["O", 0.0345, 0.6455, 0.76], ["N", 0.2114, 0.1555, 0.0441], ["Ga", 0.153, 0.0351, 0.4526], ["N", 0.1137, 0.7083, 0.5317], ["O", 0.4079, 0.9278, 0.6076], ["Al", 0.5395, 0.5372, 0.8359], ["Ga", 0.7164, 0.8148, 0.5252], ["O", 0.8847, 0.5662, 0.9624], ["Ga", 0.7575, 0.6005, 0.6711], ["Ga", 0.6553, 0.2502, 0.9642], ["O", 0.6863, 0.5251, 0.8013], ["O", 0.9665, 0.3095, 0.3645], ["N", 0.0163, 0.7962, 0.3398], ["Ga", 0.4508, 0.4873, 0.1222], ["Ga", 0.9538, 0.9528, 0.6143], ["Ga", 0.9397, 0.9032, 0.2556], ["O", 0.911, 0.4069, 0.8101], ["Al", 0.2621, 0.9565, 0.6846], ["Ga", 0.9562, 0.6819, 0.2384], ["Al", 0.9885, 0.3009, 0.8862], ["O", 0.7255, 0.3911, 0.0211], ["Al", 0.4939, 0.159, 0.3438], ["O", 0.3815, 0.2538, 0.6699], ["O", 0.4683, 0.4694, 0.5218], ["Ga", 0.3876, 0.7636, 0.8191], ["O", 0.5536, 0.2909, 0.3813], ["O", 0.4454, 0.6508, 0.1369], ["N", 0.6732, 0.9694, 0.535], ["N", 0.607, 0.8612, 0.1422], ["Ga", 0.5063, 0.7689, 0.0519], ["O", 0.4526, 0.0582, 0.0633], ["Ga", 0.1024, 0.7835, 0.7693], ["O", 0.2507, 0.6671, 0.3012], ["Al", 0.4006, 0.3698, 0.9095], ["Al", 0.6573, 0.7564, 0.8252], ["N", 0.5974, 0.1245, 0.6983], ["Ga", 0.7239, 0.4487, 0.1733], ["Al", 0.9137, 0.3939, 0.6602], ["O", 0.6252, 0.8939, 0.7911], ["O", 0.3799, 0.1972, 0.2526], ["Ga", 0.1848, 0.5166, 0.2676], ["O", 0.7005, 0.3085, 0.8256], ["N", 0.166, 0.3587, 0.2114], ["O", 0.8797, 0.2044, 0.9308], ["O", 0.0987, 0.9265, 0.6959], ["N", 0.6952, 0.1336, 0.0618], ["O", 0.8574, 0.2505, 0.6547], ["N", 0.0431, 0.3728, 0.0123], ["O", 0.0473, 0.3436, 0.6085], ["O", 0.5688, 0.4173, 0.1974], ["O", 0.8951, 0.4398, 0.1833], ["Ga", 0.9237, 0.1547, 0.3693], ["Ga", 0.7088, 0.6349, 0.3392], ["N", 0.8728, 0.6164, 0.3705], ["Ga", 0.0049, 0.316, 0.1975], ["Ga", 0.2404, 0.2614, 0.3162], ["Ga", 0.5291, 0.0319, 0.5779], ["O", 0.0643, 0.9386, 0.1455], ["O", 0.8778, 0.8213, 0.5569], ["O", 0.4385, 0.4443, 0.7751], ["Ga", 0.1533, 0.4113, 0.5127], ["Ga", 0.4609, 0.1627, 0.7779], ["O", 0.8489, 0.0058, 0.3268], ["O", 0.4835, 0.4926, 0.9667], ["O", 0.168, 0.1103, 0.3118], ["O", 0.2588, 0.3163, 0.8809], ["O", 0.7225, 0.6118, 0.1798], ["Ga", 0.5009, 0.4402, 0.3541], ["O", 0.3767, 0.6996, 0.5342], ["Ga", 0.413, 0.6605, 0.2932], ["Ga", 0.9104, 0.4596, 0.366], ["Al", 0.3737, 0.8431, 0.4869], ["Ga", 0.3672, 0.187, 0.0974], ["O", 0.6458, 0.7205, 0.9722], ["N", 0.3273, 0.0558, 0.8134], ["Ga", 0.709, 0.9965, 0.7116], ["N", 0.0578, 0.1758, 0.8016], ["Al", 0.3244, 0.1897, 0.5483], ["O", 0.4424, 0.8186, 0.355], ["Al", 0.6936, 0.3135, 0.4398], ["Al", 0.7032, 0.2528, 0.6861], ["Ga", 0.5772, 0.8761, 0.2993], ["Al", 0.7796, 0.439, 0.8865], ["N", 0.6503, 0.6872, 0.5936], ["N", 0.5509, 0.5986, 0.3658], ["O", 0.6719, 0.3472, 0.5798], ["O", 0.3636, 0.4864, 0.2682], ["O", 0.2334, 0.0769, 0.5882], ["Al", 0.9295, 0.671, 0.8617], ["N", 0.8652, 0.0155, 0.7301], ["Ga", 0.6039, 0.0275, 0.131], ["O", 0.801, 0.712, 0.7878], ["Ga", 0.1637, 0.7645, 0.3908], ["Ga", 0.0092, 0.1864, 0.6385], ["Ga", 0.3847, 0.9806, 0.9438]]}, "run_times": ["r²SCAN and HSE06 on the channel's crystal in our DFT code (8 atoms): 322 s on 16 vCPUs (Intel Xeon).", "melt, quench and vibrations of the glass with PET-MAD, 6 runs (129 atoms): 3,050 to 4,004 s each on 4 vCPUs (AMD EPYC).", "r²SCAN relaxation of the glass in our DFT code, 6 runs (129 atoms): 147 to 541 s each on 16 vCPUs (AMD EPYC, Intel Xeon).", "levels of the glass in our DFT code, once with HSE06 and twice with dielectric-dependent PBE0, 6 runs (129 atoms): 323 to 1,130 s each on 16 vCPUs (AMD EPYC, Intel Xeon).", "melt and quench of the insulator on the channel with PET-MAD, 10 runs (276 atoms): 1,274 to 2,020 s each on 16 vCPUs (AMD EPYC).", "r²SCAN relaxation of the stack in our DFT code, 10 runs (276 atoms): 225 to 588 s each on 16 vCPUs (AMD EPYC, Intel Xeon)."]}